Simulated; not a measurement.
{"formula": "BaAg2SnAs", "space_group": "I4mm", "property": "Mössbauer parameters", "of": {"nucleus": "119Sn"}, "method": {"name": "r²SCAN+rVV10", "program": "dft", "known_error": "In our tests its isomer shifts missed 27 measured ones by 0.12 mm/s on average, and its splittings were typically a quarter off, and too large for tin(II)."}, "notes": ["The parameters are for atoms at rest. Velocities are for the γ ray of 23.87 keV. The splitting has the sign of eQVzz, for the excited level's tabulated quadrupole moment Q of −132 mb (Stone, IAEA, INDC(NDS)-0833, 2021).", "The isomer shift is against CaSnO₃ or SnO₂, from the density at the nucleus by a straight line that is fitted to the measured shifts of 27 sites. How well it ranks similar crystals hasn't been tested.", "Spin–orbit coupling is left out, which can move the gradients at and beside Sn. In our tests it moved some heavy elements' by next to nothing, and Bi's in Bi₂Se₃ by over half."], "structure": {"cell": {"a": 4.671, "c": 11.357}, "sites": [["Ba", "2a", 0, 0, 0], ["Ag", "4b", 0, 0.5, 0.2395], ["Sn", "2a", 0, 0, 0.3688], ["As", "2a", 0, 0, 0.6044]], "relaxed_in": "r²SCAN+rVV10", "starting_structure": "a calculated one from the Open Quantum Materials Database"}, "values": {"sites": {"Sn": {"isomer_shift_mm_per_s": 1.9, "quadrupole_splitting_mm_per_s": -0.97, "Vzz_1e21_V_per_m2": 11.8, "asymmetry": 0, "Vzz_axis": "along c (towards a neighbouring As)"}}}, "ground_state": {"method": "r²SCAN+rVV10", "program": "dft", "energy_above_hull_meV_per_atom": 44, "magnetic_order": "none"}, "notes_on_the_results": {"notes": ["By Löwdin's projections, Sn's valence shell holds 1.44 s and 3.04 p electrons, of which the p orbital along the axis of Vzz holds 0.84 electrons, and the two across it 1.10 each on average. These counts move charge from anions to cations, so they compare only between sites with like neighbours, and to about 0.03 electron. In our tests such counts followed large changes of a gradient, but not always those of about 10%. In a few test crystals an s electron was worth about +3.6 mm/s of shift, and a p electron −0.4."]}, "run_times": {"this_property": ["r²SCAN+rVV10 single point with electric field gradients (5 atoms, 3,200 k-points): 13 s on 16 vCPUs (AMD EPYC).", "r²SCAN+rVV10 single point with electric field gradients (5 atoms, 1,600 k-points): 38 s on 4 vCPUs (AMD EPYC).", "r²SCAN+rVV10 single point (5 atoms, 864 k-points): 33 s on 4 vCPUs (AMD EPYC).", "Together these used 8.2 vCPU-minutes."]}}